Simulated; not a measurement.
{"formula": "FeNi5", "space_group": "Cmmm", "property": "phonon-limited electrical resistivity", "method": {"name": "Harmonic phonons and their coupling to each spin's electrons by linear response in PBEsol, without spin–orbit coupling, and then the Boltzmann equation with the spins held in the ground state's order, whose result our own script scales to the converged plasma energies", "program": "dft", "known_error": "It leaves out magnons and disorder of the spins, and in our tests it gave 0.24 to 0.79 times the measured resistivities of seven magnets that are ordered at 300 K, and Fe's current a polarisation of 21%, against 77% measured in a film (arXiv:2412.20531)."}, "notes": ["Its metals are perfectly ordered here, and a real alloy of them may not be. The resistivity is the ordered model's. Scattering by disorder is left out, and can far outweigh the phonons', so the disordered alloy's may be many times higher.", "The mesh of phonons stands for a supercell 15 Å wide.", "The resistivity that is given without an axis is the inverse of the conductivity's mean over directions, any mean free path is a mean too, and each plasma energy a root mean square.", "The current is shared between the spins by Ziman's formula, as if only phonons scattered, and no collision flipped a spin.", "Magnons and disorder of the spins are left out. They add to the resistivity and mix the two spins' currents, the more so the nearer the ordering temperature is, which isn't calculated here.", "A magnet's phonons are interpolated plainly, with no correction from the mesh for the Fermi surface, which can put λ a fifth or more off.", "These numbers are for spins that are held in order, which can itself make directions differ. If the real crystal orders only below 300 K, or not at all, then at 300 K its current isn't polarised, and any disordered moments may scatter more than the phonons do.", "It's in PBEsol since we don't run r²SCAN's linear response on magnets.", "The remaining notes are on the crystal's structure and ground state.", "r²SCAN puts the magnetic metals Cr, Fe and Co too low in energy beside many of their compounds, so one that has been made can seem unstable, most of all where that element is among its competing phases.", "r²SCAN can give a metal moments that are too large, or that the real one lacks, and can choose the wrong order."], "caution": "Some of these results are doubtful; see the notes after them.", "values": {"resistivity_300K_microohm_cm": 2.0, "resistivity_by_axis_300K_microohm_cm": {"a": 1.9, "b": 2.0, "c": 2.0}, "current_weighted_mean_free_path_300K_nm": 70, "currents_spin_polarisation_towards_the_majority_percent": 89, "largest_size_of_that_polarisation_along_any_direction_percent": 92, "carriers_by_spin": {"majority": {"plasma_energy_eV": 5.2, "states_at_fermi_level_per_eV_per_atom": 0.16, "electron_phonon_coupling_lambda": 0.057, "transport_electron_phonon_coupling": 0.056}, "minority": {"plasma_energy_eV": 2.7, "states_at_fermi_level_per_eV_per_atom": 0.7, "electron_phonon_coupling_lambda": 0.24, "transport_electron_phonon_coupling": 0.26}}}, "structure": {"cell": {"a": 3.505, "b": 10.454, "c": 3.514}, "sites": [["Fe", "2a", 0, 0, 0], ["Ni", "2c", 0.5, 0, 0.5], ["Ni", "4i", 0, 0.335, 0], ["Ni", "4j", 0, 0.1676, 0.5]], "relaxed_in": "r²SCAN", "starting_structure": "a calculated one from the Alexandria database"}, "ground_state": {"method": "r²SCAN", "program": "dft", "energy_above_hull_meV_per_atom": 3, "magnetic_order": "ferromagnetic"}, "notes_on_the_results": {"notes": ["The values aren't for the structure given, but for the one to which it relaxes again in PBEsol, where its volume is 1.9% smaller. The moments within its atoms' spheres are 15% below the ground state's, and its net moment is 5.86 μB per formula unit, against the ground state's 6.64.", "Any mean free path isn't scaled to the converged plasma energies, and its convergence wasn't checked. With an eighth of the points on the mesh for the Fermi surface, the resistivity differs by up to 2%. For a spin that carries much of the current, the density of states on the mesh for the Fermi surface is 6% below the converged one, so λ is probably about as much too low. The phonons' own mesh wasn't refined. At q = (0, 0, 0.5), q = (0, 1, 0.5) and q = (0.5, 0.5, 0) in the reciprocal axes of the cell that is given, where a distortion would double the primitive cell, the phonons are merely interpolated, so an instability there could be missed."]}, "run_times": {"this_property": ["PBEsol single point, 2 runs (6 atoms, spin-polarised): 8 s (160 k-points) and 20 s (1,344 k-points) on 4 vCPUs (AMD EPYC).", "PBEsol relaxation (6 atoms, 576 k-points, spin-polarised, 6 steps): 26 s on 4 vCPUs (AMD EPYC).", "PBEsol DFPT electron–phonon coupling with its ground state and Boltzmann resistivity (6 atoms, 288 k-points, 36-point q-mesh, 7,776-point fine k- and q-mesh, spin-polarised): 46 min on 60 vCPUs (Intel Xeon).", "Together these used 46 vCPU-hours."]}}